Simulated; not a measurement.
{"formula": "MgSb2Se4", "space_group": "C2/m", "property": "Bader charges", "method": {"name": "r²SCAN+rVV10, with Bader's analysis of the density", "program": "our DFT code", "known_error": "In our tests on over 100 crystals, our DFT code's and VASP's mean charges of an element differed by 0.01 e in the median, and by about 0.3 e at most, in perchlorates, where our DFT code's match a calculation with all the electrons."}, "notes": ["Sites are numbered by element in the order of the structure's list, and are given only where an element's atoms differ by 0.05 e or more.", "A Bader charge is not an oxidation state: in a salt it's usually smaller, and in an alloy it also counts how the atoms share the space.", "Our own script averages the atoms' charges, and gives any maximum of the density on a bond between two like atoms of a non-metal or metalloid to those atoms.", "The values leave out spin–orbit coupling.", "The remaining notes are on the crystal's structure and ground state.", "Without spin–orbit coupling, a narrow gap in r²SCAN+rVV10 of a compound of Sb, Te, Hg or Tl can be too wide as well as too narrow."], "structure": {"cell": {"a": 14.539, "b": 3.996, "c": 6.963, "beta": 116.18}, "sites": [["Mg", "2a", 0, 0, 0], ["Sb", "4i", 0.2712, 0, 0.2803], ["Se", "4i", 0.1158, 0, 0.4485], ["Se", "4i", 0.3811, 0, 0.0304]], "relaxed_in": "r²SCAN+rVV10", "starting_structure": "a calculated one from the Alexandria database"}, "values": {"mean_charges_e": {"Mg": 1.66, "Sb": 1.03, "Se": -0.93}, "charges_of_unlike_sites_e": {"Se1": -0.8, "Se2": -1.07}, "mean_basin_volumes_Å3": {"Mg": 6.3, "Sb": 22.2, "Se": 32.7}}, "ground_state": {"method": "r²SCAN+rVV10", "program": "our DFT code", "energy_above_hull_meV_per_atom": 75, "magnetic_order": "none"}, "notes_on_the_results": {"notes": ["The remaining notes are on the crystal's structure and ground state.", "Another structure of this formula, one built by analogy with a form of CdSb₂Se₄, in space group C2/m too but with its atoms arranged differently, lies 65 meV per atom below the crystal."]}, "run_times": {"this_property": ["Our DFT code, r²SCAN+rVV10 single point with Bader charges (7 atoms, 240 k-points): 29 s on 4 vCPUs (Intel Xeon)."]}}